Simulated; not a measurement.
{"formula": "YbGeF7", "space_group": "P2_1", "property": "Bader charges", "method": {"name": "r²SCAN, with Bader's analysis of the density", "program": "our DFT code", "known_error": "In our tests on over 100 crystals, our DFT code's and VASP's mean charges of an element differed by 0.01 e in the median, and by about 0.3 e at most, in perchlorates, where our DFT code's match a calculation with all the electrons."}, "notes": ["A Bader charge is not an oxidation state: in a salt it's usually smaller, and in an alloy it also counts how the atoms share the space.", "Our own script averages the atoms' charges, and gives any maximum of the density on a bond between two like atoms of a non-metal or metalloid to those atoms.", "The values leave out spin–orbit coupling.", "The remaining notes are on the crystal's structure and ground state.", "r²SCAN binds trivalent Yb too weakly, by about 0.6 eV for each Yb atom beyond its usual error, and divalent YbCl₂ by 0.4, in our tests against measurement. It also puts Yb's filled 4f levels too high, which narrows the gap of a compound of divalent Yb or closes it.", "Beside the open 4f shell of trivalent Ce, Eu or Yb, the gap in r²SCAN usually opens at the 4f levels, and was 4 to 8 times too narrow in our tests on five oxides.", "With spin–orbit coupling a gap in r²SCAN is usually too narrow, so it needn't be nearer the real one than the gap without.", "r²SCAN can choose the wrong magnetic order, or give one to a crystal that really has none."], "caution": "The crystal's structure or ground state is in some doubt; see the notes after the results.", "values": {"mean_charges_e": {"Yb": 2.41, "Ge": 2.84, "F": -0.75}, "mean_basin_volumes_Å3": {"Yb": 11.6, "Ge": 5.4, "F": 13.8}}, "structure": {"cell": {"a": 5.736, "b": 5.36, "c": 7.819, "beta": 103.17}, "sites": [["Yb", "2a", 0.1565, 0, 0.1907], ["Ge", "2a", 0.3138, 0.0153, 0.7239], ["F", "2a", 0.0984, 0.768, 0.7077], ["F", "2a", 0.0723, 0.6735, 0.0274], ["F", "2a", 0.0789, 0.2472, 0.6948], ["F", "2a", 0.2783, 0.0071, 0.4904], ["F", "2a", 0.3604, 0.0301, 0.9574], ["F", "2a", 0.4371, 0.3002, 0.2537], ["F", "2a", 0.48, 0.7698, 0.2701]], "relaxed_in": "r²SCAN", "starting_structure": "a guess, made by putting other elements into another crystal's structure, and relaxing or resizing it with learned potentials"}, "ground_state": {"method": "r²SCAN", "program": "our DFT code", "energy_above_hull_meV_per_atom": 0, "magnetic_order": "ferromagnetic", "kind_of_order_is_decided_in_this_method": false}, "notes_on_the_results": {"notes": ["The basins leave out 3% of the cell, where the density is under 0.001 electrons per bohr³.", "The remaining notes are on the crystal's structure and ground state.", "The magnetic order is undecided, since the lowest states are too close to rank with confidence."]}, "run_times": {"this_property": ["Our DFT code, r²SCAN single point with Bader charges (18 atoms, 210 k-points, spin-polarised): 3.2 min on 16 vCPUs (AMD EPYC)."]}}